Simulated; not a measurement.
{"formula": "NaPdHg", "space_group": "Imma", "property": "relaxed structure and formation energy", "method": {"name": "r²SCAN", "program": "our DFT code", "known_error": "On alloys and other crystals with few anions or none in our tests, it missed measured formation enthalpies by 0.05 eV per atom and volumes by 1.5% on average. Its competing phases and elements may have used any of our builds. Put on one zero, their energies agreed within 0.13 meV per atom in nine of ten, but about one magnetic run in fifty ended in another state."}, "notes": ["A learned potential took the relaxation's first steps, and DFT finished it. No distortion of lower symmetry was looked for, except any that an order of spins or orbitals brings, so the crystal may be unstable against one.", "The values with spin–orbit coupling rest on a further run, with no atom moved. All the others leave it out. In our tests on six compounds, our DFT code and VASP differed by 0.01 eV per atom on average in the coupling's effect on the formation energy.", "The hull is built from a list of measured and predicted phases of these elements, in the same method. Most of those were relaxed by a learned potential and then loosely by DFT, which in a few left the potential's cell as it was.", "In our tests the cohesive energies of 22 transition metals missed by 0.4 eV per atom on average, and a compound carries its elements' errors in proportion.", "The states at the Fermi level are averaged over about 0.1 eV.", "Our list of phases has no other structure of this formula, so none was compared."], "structure": {"cell": {"a": 5.6, "b": 5.911, "c": 7.484}, "sites": [["Na", "4e", 0, 0.25, 0.6108], ["Pd", "4c", 0.25, 0.25, 0.25], ["Hg", "4a", 0, 0, 0]], "relaxed_in": "r²SCAN", "before_relaxation": {"source": "a calculated one from the Alexandria database", "space_group": "Imma", "cell": {"a": 5.671, "b": 5.988, "c": 7.564}, "sites": [["Na", "4e", 0, 0.25, 0.6103], ["Pd", "4c", 0.25, 0.25, 0.25], ["Hg", "4a", 0, 0, 0]]}}, "values": {"formation_energy_eV_per_atom": -0.316, "energy_above_hull_meV_per_atom": 0, "cohesive_energy_eV_per_atom": 2.2, "band_gap_eV": 0.0, "states_at_fermi_level_per_eV_per_atom": 0.26, "unenhanced_sommerfeld_coefficient_mJ_per_K2_per_mol_of_atoms": 0.62, "density_g_per_cm3": 8.85, "volume_Å3_per_atom": 20.64, "magnetic_order": "none", "formation_energy_with_spin_orbit_eV_per_atom": -0.341, "band_gap_with_spin_orbit_eV": 0.0, "states_at_fermi_level_with_spin_orbit_per_eV_per_atom": 0.27, "dimensions_of_bonding": 3, "is_polar": false, "nearest_neighbours_Å": {"Pd–Hg": 2.76, "Na–Pd": 3.04}, "neighbours": {"Na": "6 Pd (2 at 3.04 and 4 at 3.43 Å), 6 Hg at 3.27 Å and 4 Na (2 at 3.39 and 2 at 3.49 Å)", "Pd": "4 Hg at 2.76 Å, 2 Pd at 2.80 Å and 6 Na (2 at 3.04 and 4 at 3.43 Å) [icosahedron]", "Hg": "4 Pd at 2.76 Å, 2 Hg at 2.96 Å and 6 Na at 3.27 Å [icosahedron]"}, "lowest_mixture_of_other_formulas": [{"formula": "Na2Pd3Hg", "space_group": "R-3m", "share_of_atoms": 0.667, "formation_energy_eV_per_atom": -0.283, "structure_is_from": "Alexandria"}, {"formula": "NaHg2", "space_group": "P6/mmm", "share_of_atoms": 0.333, "formation_energy_eV_per_atom": -0.27, "structure_is_from": "the Materials Project"}], "energy_above_that_mixture_meV_per_atom": -37}, "notes_on_the_results": {"notes": ["The formation energy is relative to bcc Na, fcc Pd (ferromagnetic in r²SCAN, unlike the real metal; the moments lower that metal by about 10 meV per Pd atom) and solid Hg.", "The relaxed crystal is itself among the listed phases, one from Alexandria.", "No lower state came from starting with parallel spins.", "Its electrons could fill whole bands, but these overlap the next by at least 1.87 eV."]}, "run_times": {"relaxation_and_ground_state": ["The learned potential PET-MAD, first guess at the structure, which DFT may not use (6 atoms): 13 s on 4 vCPUs (AMD EPYC).", "Our DFT code, r²SCAN single point, 5 runs (6 atoms): from 6 s (4×4×4 k-mesh, spin-polarised) to 18 s (9×9×9 k-mesh) on 4 vCPUs (Intel Xeon), summing to 61 s.", "Our DFT code, r²SCAN relaxation (6 atoms, 300 k-points, 5 steps): 17 s on 4 vCPUs (Intel Xeon).", "Our DFT code, r²SCAN relaxation (6 atoms, 9×9×9 k-mesh, 4 steps): 8 s on 16 vCPUs (Intel Xeon).", "Our DFT code, r²SCAN single point with band energies (6 atoms, 7×7×7 k-mesh, bands at 280 k-points): 6 s on 16 vCPUs (Intel Xeon).", "Our DFT code, r²SCAN single point with density of states (6 atoms, 180 k-points, 1,440-point k-mesh for the density of states): 21 s on 4 vCPUs (Intel Xeon).", "Our DFT code, r²SCAN+SOC single point with density of states (6 atoms, 180 k-points, 1,440-point k-mesh for the density of states): 22 s on 16 vCPUs (Intel Xeon).", "Together these used 17 vCPU-minutes."]}}